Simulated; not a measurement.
{"step": "cyclo[C(C)CHCHCHCH]* → CHCHCHC(C)CH*", "face": "δ-Ni₂Si(100)", "about": "Part of a network of reactions for the thermal atomic layer deposition of Ni2Si on itself. The slab was cut from the crystal at rev-vdW-DF2's lattice (a = 5.016, b = 3.715, c = 7.040 Å), and is 6.9 Å thick, with its lowest 44% of atoms held and Ni outermost. In rev-vdW-DF2 it had the lowest surface energy, by only 1 to 3%, of 57 endings of 9 low-index faces that aren't polar, each in its smallest cell, at chemical potentials midway between those of the film's equilibria with its two neighbouring solids. In rev-vdW-DF2's tests of this slab with Cl, CO and an adatom, a finer k-mesh than the energies' moved an energy of adsorption by up to 0.007 eV (0.5%), a wider cell (where the site was the same) by 0.009 eV (0.7%), and more held layers by 0.07 eV (5.0%), where the percentages are of those energies' mean size. The film is taken to be this form of the crystal, though it may grow in another, or be amorphous.", "method": "Plane-wave PAW DFT in our DFT code. rev-vdW-DF2 made the structures and vibrations, from starts that learned potentials proposed, and r²SCAN+rVV10, optB88-vdW and RPBE are single points on those structures. optB88-vdW is close kin to rev-vdW-DF2, so their agreement shows little, and RPBE has no dispersion, so it binds large fragments too weakly. A star marks what is adsorbed. Each fragment is alone in its cell on a clean face, where a film that grows is crowded and rough. Energies are electronic, with no zero-point energy unless they say so. The slab is Ni48Si24, with its lowest 32 atoms held, in a cell of 1.05 nm² by 25 Å, with a dipole correction. Its k-mesh is 2×2 shifted for structures and 3×3 for energies, which are extrapolated from a Gaussian smearing of 0.2 eV. Each energy had a search for lower electronic states. rev-vdW-DF2's also tested for a magnet, and the other methods have spin only where it found one. Wavenumbers are with the slab held still, so by the reduced mass the stretch of a bond to one of its atoms is too low, by up to about half where that atom is much the lighter. Reactants and products are each at their lowest found, and apart, from runs that aren't among those timed here. Atoms count as bonded within 1.22 times the sum of their covalent radii plus 0.1 Å, and hollows of different stacking aren't told apart.", "search": "The learned potential PET-MAD began 18 scans and 40 guesses with the bonds half made, and refined the lowest, which it also tried at 24 other places. Another learned potential climbed from 32 copies of the lowest tops. DFT tried 3 of the lowest paths, and a lower one may exist. Moves between sites and conformers are taken to be faster than the step. One calculator jumped between all these structures, which is the likely cause of any warning on its trajectory's energy.", "known_errors": ["Against 15 barriers of small molecules on Ru, Rh, Ir and NiAl, derived from measurements (three are those of functionals that match molecular beams, one of them RPBE), the mean absolute error was 0.41 eV (46% of the mean size) in rev-vdW-DF2, 0.50 (55%) in r²SCAN+rVV10, 0.35 (39%) in optB88-vdW and 0.16 (18%) in RPBE. On average rev-vdW-DF2 put the 7 from the gas 0.56 eV (77%) too low, the 5 splittings on the surface 0.29 eV (31%) too low and the 3 recombinations 0.28 eV (22%) too high. In rev-vdW-DF2, 29 differences between them of over 0.2 eV (0.87 on average) were 58% off, and 86% had the right sign. So rev-vdW-DF2 missed our pass mark (0.2 eV and 25%, with differences under 50% off and 85% right in sign). RPBE met it. Trends between faces are barely tested. No measured case had a halogen, a precursor or a large ligand, or was on Mo or a silicide.", "A random 162 steps were searched again on PET-MAD alone, about three times as hard and from another seed. In rev-vdW-DF2 its top was over 0.1 eV lower (about 14% of a typical barrier) in 24, and that much higher in 11. Only 10 of the lower ones were converged saddles that lead to the products, and those were at most 0.5 eV lower.", "As a test of the program alone, VASP made r²SCAN+rVV10 single points on the same structures for 1099 steps of smaller fragments without spin. Its barriers differed from our DFT code's by a mean 0.004 eV (0.6% of their mean size), and by at most 0.03."], "outcome": "The top is a saddle that was converged on DFT's forces, with a negative curvature along its mode. DFT relaxations from its two sides gave the structures before and after it. Those could stop at 0.05 eV/Å, so either may be a shelf and no true minimum.", "top_above_the_reactants_eV": {"rev-vdW-DF2": 1.59, "r²SCAN+rVV10": 1.63, "optB88-vdW": 1.62, "RPBE": 1.8, "range": "0.21 eV, 13% of their mean size (0.04 eV without RPBE)"}, "reaction_energy_eV": {"rev-vdW-DF2": 0.78, "r²SCAN+rVV10": 0.78, "optB88-vdW": 0.65, "RPBE": 0.85, "range": "0.20 eV, 26% of their mean size (0.13 eV without RPBE)", "signs": "agree"}, "rates": {"about": "By transition-state theory, at kT/h over the highest in free energy of the top and the two sides, with no tunnelling, diffusion or count of equivalent paths. Where two fragments meet, a constant is per site, and is to be multiplied by both coverages. The adsorbate's atoms vibrate harmonically on a rigid slab, with imaginary modes and those under 50 cm⁻¹ raised to that, which understates the entropy of what is loosely bound.", "°C": [200, 300, 400], "forward": {"rev-vdW-DF2_zero_point_change_to_the_top_eV": -0.11, "rev-vdW-DF2_prefactor_over_the_top_at_300_°C_per_s": "5.7e+12", "log10_rate_constant_per_s": {"rev-vdW-DF2": [-3.0, -0.2, 1.8], "r²SCAN+rVV10": [-3.4, -0.5, 1.5], "optB88-vdW": [-3.4, -0.5, 1.5], "RPBE": [-5.2, -2.0, 0.2], "range": [2.2, 1.8, 1.6], "range_without_RPBE": [0.4, 0.3, 0.3]}}, "backward": {"rev-vdW-DF2_zero_point_change_to_the_top_eV": -0.09, "rev-vdW-DF2_prefactor_over_the_top_at_300_°C_per_s": "6.4e+12", "log10_rate_constant_per_s": {"rev-vdW-DF2": [5.1, 6.5, 7.5], "r²SCAN+rVV10": [4.7, 6.1, 7.2], "optB88-vdW": [3.4, 5.1, 6.3], "RPBE": [3.6, 5.2, 6.4], "range": [1.7, 1.4, 1.2], "range_without_RPBE": [1.7, 1.4, 1.2]}}}, "in_rev-vdW-DF2": {"apart": {"cyclo[C(C)CHCHCHCH]*": "C to 2 Ni and 1 Si; C to 1 Si; C to 1 Ni (×4)", "CHCHCHC(C)CH*": "C to 3 Ni and 1 Si; C to 1 Ni and 1 Si (×2)"}, "along_the_path": {"before": {"eV_against_the_top_on_the_structures_mesh": -1.07, "parting_C3–C5_Å": 1.45, "bonded": "C to 3 Ni and 1 Si; C to 1 Si (×2); C to 1 Ni (×2)"}, "top": {"eV_against_the_top_on_the_structures_mesh": 0.0, "parting_C3–C5_Å": 2.11, "bonded": "C to 3 Ni and 1 Si; C to 1 Ni and 1 Si; C to 2 Ni; C to 1 Ni; C to 1 Si"}, "after": {"eV_against_the_top_on_the_structures_mesh": -0.25, "parting_C3–C5_Å": 2.7, "bonded": "C to 3 Ni and 1 Si; C to 1 Ni and 1 Si; C to 2 Ni; C to 1 Ni; C to 1 Si"}}, "at_the_top": {"bonds_to_the_slab_Å": {"C1–Si(s)": [1.94], "C1–Ni(s)": [2.0, 2.01, 2.07], "C3–Si(s)": [1.93], "C3–Ni(s)": [2.06], "C5–Ni(s)": [1.93, 2.17], "C7–Ni(s)": [2.08], "C9–Si(s)": [2.42]}, "own_bonds_Å": {"C1–C2": 1.46, "C2–C3": 1.5, "C5–C7": 1.41, "C2–C9": 1.41, "C7–C9": 1.45}, "bader_charge_e": -1.9, "bader_charges_e": {"C1": -0.96, "C2": 0.01, "C3": -0.7, "C5": -0.27, "C7": -0.08, "C9": -0.14}, "work_function_eV": {"clean": 4.95, "with_it": 4.34}, "d_band_centre_of_the_bonded_atoms_when_clean_eV": -1.52, "largest_move_of_a_slab_atom_Å": 0.74, "wavenumbers_cm-1": "318i 169 187 244 320 341 387 433 501 560 586 627 710 721 774 793 833 872 983 1041 1053 1153 1169 1225 1358 1385 2945 2989 3048 3075", "structure_Å": "C1 0.00 0.00 0.13; C2 0.80 0.82 1.04; C3 0.56 2.30 1.04; H4 0.02 2.71 1.91; C5 2.57 2.78 1.47; H6 2.94 3.64 2.06; C7 2.93 1.49 1.91; H8 3.67 1.37 2.71; C9 2.04 0.41 1.55; H10 2.27 -0.64 1.78; Ni(s) 0.42 0.44 -1.85; Si(s) -1.31 -1.43 0.11; Ni(s) -1.68 0.75 -0.64; Ni(s) 0.89 -1.62 -0.64; Si(s) -0.20 2.55 -0.71; Ni(s) 1.64 3.80 0.12; Ni(s) 3.93 1.78 0.11; Si(s) 2.60 0.01 -0.78"}}, "run_times": ["a search for a fragment's poses with the learned potential PET-MAD (82 atoms): 548 s on 16 vCPUs (AMD EPYC).", "a search for a step's saddles with the learned potential PET-MAD (82 atoms): 503 s on 16 vCPUs (Intel Xeon).", "rev-vdW-DF2 search for a saddle and its ends in our DFT code, with the learned potential PET-MAD choosing the steps (82 atoms): 649 s on 16 vCPUs (AMD EPYC).", "rev-vdW-DF2 relaxation of a slab in our DFT code (72 atoms): 23 s on 16 vCPUs (AMD EPYC).", "rev-vdW-DF2 single point on a slab in our DFT code, with a search for lower electronic states, 3 runs (72 to 82 atoms): 17 to 637 s each on 16 vCPUs (AMD EPYC, Intel Xeon).", "r²SCAN+rVV10 single point on a slab in our DFT code, with a search for lower electronic states, 2 runs (72 to 82 atoms): 100 to 318 s each on 16 vCPUs (AMD EPYC, Intel Xeon).", "optB88-vdW single point on a slab in our DFT code, with a search for lower electronic states, 2 runs (72 to 82 atoms): 37 to 49 s each on 16 vCPUs (AMD EPYC).", "RPBE single point on a slab in our DFT code, with a search for lower electronic states, 2 runs (72 to 82 atoms): 30 to 129 s each on 16 vCPUs (AMD EPYC, Intel Xeon).", "searches for saddles and their ends with a learned potential, and not DFT (82 atoms): 16 s on one shared H100.", "rev-vdW-DF2 force constants of an adsorbate by finite differences in our DFT code, 2 runs (82 atoms): 464 to 1,454 s each on 16 vCPUs (AMD EPYC, Intel Xeon)."]}